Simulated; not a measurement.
{"formula": "YMgSi", "space_group": "Pnma", "property": "magnetic ground state among collinear orders", "method": {"name": "r²SCAN", "program": "dft", "known_error": "On metals with no moment on V to Ni or in an f shell in our tests, it told rightly whether a magnet has a net moment or is an antiferromagnet in 4 of 7, gave moments to 7 of 18 that have no magnetic order, and made weak magnets' moments several times too large. Its competing phases and elements may have used any of our builds. Put on one zero, their energies agreed within 0.13 meV per atom in nine of ten, but about one magnetic run in fifty ended in another state."}, "notes": ["The moments are spins alone, and a site's is that within a sphere whose radius is about 0.4 of its atom's shortest bond.", "The polarisation is averaged over about 0.1 eV."], "caution": "Some of these results are doubtful; see the notes after them.", "values": {"magnetic_order": "ferromagnetic", "kind_of_order_is_decided_in_this_method": true, "net_moment_μB_per_formula_unit": 0.48, "magnetisation_T": 0.086, "site_moments_μB": {"Y": 0.17, "Si": -0.03}, "spin_polarisation_at_fermi_level_percent": 15, "list_of_orders": [{"order": "parallel spins", "energy_meV_per_magnetic_atom": 0}, {"order": "no moments", "energy_meV_per_magnetic_atom": 12.1}]}, "structure": {"cell": {"a": 7.175, "b": 4.211, "c": 8.566}, "sites": [["Y", "4c", 0.029, 0.25, 0.1731], ["Mg", "4c", 0.1429, 0.25, 0.5598], ["Si", "4c", 0.2634, 0.25, 0.8751]], "relaxed_in": "r²SCAN", "starting_structure": "a calculated one from the Alexandria database"}, "ground_state": {"method": "r²SCAN", "program": "dft", "energy_above_hull_meV_per_atom": 64}, "notes_on_the_results": {"notes": ["By their coarse meshes of k-points, the list's energies can be several meV off.", "DFT often gives a metal weak moments that the real one lacks, so this one's may not be real.", "This is the lowest state found from ten collinear starts. The list's distances and energies, per Y, are from rougher runs with fewer k-points, on the structure relaxed from parallel spins. With the two compared states relaxed and with the full k-points, the best other state lies 4.1 meV per Y higher."]}}